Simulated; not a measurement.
{"formula": "Ba2IrO3", "space_group": "Immm", "property": "electron–phonon coupling and superconductivity", "method": {"name": "Harmonic phonons and their coupling to the electrons by linear response in r²SCAN, without spin–orbit coupling, and then the isotropic Eliashberg equations, with an assumed μ* of 0.13, the conventional value (arXiv:cond-mat/9604124), which we take at the phonons' root mean square energy", "program": "dft", "known_error": "In our tests on 39 superconductors it gave 0.3 to 5.5 times the measured transition temperature, and typically 1.3 times, on 20 its λ was typically 1.5 times the value inferred from experiment, and a few metals that hardly superconduct, or don't, got transitions of up to 12 K."}, "notes": ["The mesh of phonons stands for a supercell 12 Å wide. The electrons' smearing of 0.4 eV, with which the phonons were calculated, can hide a weak charge-density wave. For the sums over the Fermi surface, the phonons and their coupling were interpolated onto a much denser mesh.", "Spin–orbit coupling is left out, which may matter with Ir.", "A transition temperature of zero means that none was found down to 0.1 K."], "caution": "Some of these results are doubtful; see the notes after them.", "structure": {"cell": {"a": 3.887, "b": 4.021, "c": 13.399}, "sites": [["Ba", "4i", 0, 0, 0.3537], ["Ir", "2a", 0, 0, 0], ["O", "2b", 0, 0.5, 0.5], ["O", "4i", 0, 0, 0.1557]], "relaxed_in": "r²SCAN", "starting_structure": "a calculated one from the Alexandria database"}, "values": {"electron_phonon_coupling_lambda": 0.08, "lambda_by_the_element_that_moves": {"Ba": 0.03, "Ir": 0.02, "O": 0.03}, "three_lowest_branches_share_of_lambda_percent": 11, "most_strongly_coupled_share_of_the_zone_that_gives_half_of_lambda_percent": 19, "superconducting_temperature_K": 0.0, "superconducting_temperature_at_other_mu_star_K": {"0.10": 0, "0.16": 0}, "superconducting_temperature_anisotropic_K": 0.0, "sommerfeld_coefficient_with_phonon_enhancement_mJ_per_K2_per_mol_of_formula_units": 4.1, "states_of_both_spins_at_fermi_level_per_eV_per_atom": 0.27, "plasma_energy_eV": 3.0, "root_mean_square_fermi_speed_1e6_m_per_s": 0.48, "coupling_weighted_logarithmic_mean_phonon_energy_meV": 22, "coupling_weighted_root_mean_square_phonon_energy_meV": 39, "lambda_times_mean_square_phonon_energy_meV2": 120, "phonon_energy_below_which_half_of_lambda_lies_meV": 17, "highest_phonon_energy_meV": 98}, "ground_state": {"method": "r²SCAN", "program": "dft", "energy_above_hull_meV_per_atom": 63, "magnetic_order": "none"}, "notes_on_the_results": {"notes": ["With an eighth of the points on the mesh for the Fermi surface, λ comes out within 1%. The full mesh's density of states is within 3% of the converged one. The phonons' own mesh wasn't refined. The phonons were calculated directly at none of the wavevectors that would double the primitive cell, so an instability there could be missed.", "The remaining notes are on the crystal's structure and ground state.", "Spin–orbit coupling takes the ground state's density of states at the Fermi level from 0.27 to 0.34 per eV per atom."]}, "run_times": {"this_property": ["r²SCAN single point (6 atoms, 120 k-points): 3 s on 4 vCPUs (AMD EPYC 9R45).", "r²SCAN single point (6 atoms, 972 k-points): 5 s on 16 vCPUs (AMD EPYC).", "r²SCAN relaxation (6 atoms, 392 k-points, 2 steps): 11 s on 4 vCPUs (Intel Xeon 6975P-C).", "r²SCAN DFPT electron–phonon coupling with its ground state, Boltzmann resistivity and Eliashberg equations (6 atoms, 405 k-points, 15-point q-mesh, 7,680-point fine k- and q-mesh): 20 min on 60 vCPUs (Intel Xeon).", "Together these used 20 vCPU-hours."]}}